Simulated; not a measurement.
{"formula": "Ca3Ni2Sn3", "space_group": "Cmcm", "property": "optical response and colour of a metal", "method": {"name": "r²SCAN", "program": "dft", "known_error": "In our tests on 21 metals, its reflectance near 633 nm missed the measured one by 4 percentage points in the median, but by 19 to 28 in copper, TiN and AuAl₂, and in an earlier test by 38 in VN."}, "notes": ["The spectrum is that of independent particles, without local fields or spin–orbit coupling. The free electrons' damping isn't calculated, but taken as 0.1 eV. The transitions between bands are smeared by 0.1 eV, and their lifetimes, which would smooth peaks and dips, are left out.", "A reflectance is a flat surface's at normal incidence, and the colour is that of its mirror reflection in daylight. They and ε are means over polarisations. The film is free-standing and has that mean ε, and the sunlight is AM1.5G. The sphere is far smaller than the wavelength, and a value for a range is a mean over photon energy.", "The lowest plasmon is taken as the first energy at which ε₁ rises through zero with an ε₂ under 2, or under 5 if that zero is sharp. The strongest peak of energy loss can lie far higher. Over 8 eV ε₁ often grazes zero, so the plasmon can be many eV wide, and another zero could have counted. Its energy hasn't been tested against measurement."], "values": {"unscreened_plasma_energy_of_free_electrons_eV": 3.37, "least_unscreened_plasma_energy_over_polarisations_eV": 2.68, "polarisation_of_plasmon_and_onset": "along a", "lowest_plasmon_eV": 12.96, "interband_onset_eV": null, "reflectance_percent": {"450 nm": 45, "550 nm": 50, "633 nm": 50, "650 nm": 50}, "permittivity_at_633_nm": {"ε1": 0.21, "ε2": 15}, "interband_ε2": {"0.5 eV": 41, "0.75 eV": 30, "1 eV": 20, "1.25 eV": 16, "1.5 eV": 16, "2 eV": 15, "3 eV": 9.1, "5 eV": 6.5}, "colour_CIELAB": {"L*": 76, "a*": -2, "b*": 4, "C*": 5}, "sunlight_absorbed_by_an_opaque_piece_percent": 47, "daylight_through_a_10_nm_film_percent": 31, "width_of_hyperbolic_range_eV": 0.0, "absorption_of_a_small_sphere_in_water_um2_per_um3": {"400 to 700 nm": 21, "700 to 1350 nm": 7.8}, "mean_interband_ε2_from_800_to_2500_nm": 23}, "structure": {"cell": {"a": 4.482, "b": 11.014, "c": 15.076}, "sites": [["Ca", "4c", 0, 0.1356, 0.25], ["Ca", "8f", 0, 0.4245, 0.1106], ["Ni", "8f", 0, 0.2871, 0.6004], ["Sn", "4c", 0, 0.8349, 0.25], ["Sn", "8f", 0, 0.1388, 0.0382]], "relaxed_in": "r²SCAN", "starting_structure": "a calculated one from the Alexandria database"}, "ground_state": {"method": "r²SCAN", "program": "dft", "energy_above_hull_meV_per_atom": 8, "magnetic_order": "none"}, "notes_on_the_results": {"notes": ["The free electrons' plasma energy is 3.37 eV (4.3 along a, 2.7 along b and 2.9 along c). The plasmon is given for light polarised along a, where the crystal conducts best. That polarisation's ε₁ first rises through zero at 1.52 eV, but with an ε₂ of 11 that is too damped to count as a plasmon. The lowest zero that is sharp, or has little loss, is the plasmon at 12.96 eV.", "For light polarised along a, the ε₂ of the transitions between bands is already over 1 at 0.3 eV, the lowest energy that is looked at, so no onset is given. A clear window, in which it stays under 1 just above the plasmon, is looked for only where the plasmon lies under 5 eV.", "At 633 nm, by axis, ε is 3.0 + 16i along a, 1.6 + 16i along b and −4.0 + 14i along c. Depending on the polarisation, it reflects 47% along a, 49% along b and 55% along c, a contrast of 8 points.", "The absorption of a small sphere of it in water has no strong, clear peak between 0.5 and 5 eV, but rises to 65 μm² per μm³ by 5 eV. The sphere's plasmon needs ε₁ near −3.5 and a small ε₂.", "From 0.58 eV to 2.37 eV, ε₁ is negative for one polarisation and positive for another, and that is the widest of several such stretches. But to count as hyperbolic it has to be larger in size than ε₂ in both, and no such range is 0.05 eV wide. Within that stretch it comes nearest at 1.38 eV, where ε is −3.7 + 10i along a, 6.0 + 17i along b and 0.61 + 23i along c."]}, "run_times": {"this_property": ["r²SCAN single point with independent-particle optics (16 atoms, 160 k-points, 40-point k-mesh for the optics, 265 bands, k·p interpolation between the k-points): 3.9 min on 4 vCPUs (AMD EPYC)."]}}